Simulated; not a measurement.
{"formula": "Pt4Cu", "space_group": "R-3m", "property": "optical response and colour of a metal", "method": {"name": "r²SCAN", "program": "dft", "known_error": "In our tests on 21 metals, its reflectance near 633 nm missed the measured one by 4 percentage points in the median, but by 19 to 28 in copper, TiN and AuAl₂, and in an earlier test by 38 in VN."}, "notes": ["The spectrum is that of independent particles, without local fields or spin–orbit coupling. The free electrons' damping isn't calculated, but taken as 0.1 eV. The transitions between bands are smeared by 0.1 eV, and their lifetimes, which would smooth peaks and dips, are left out.", "A reflectance is a flat surface's at normal incidence, and the colour is that of its mirror reflection in daylight. They and ε are means over polarisations. The film is free-standing and has that mean ε, and the sunlight is AM1.5G. The sphere is far smaller than the wavelength, and a value for a range is a mean over photon energy.", "r²SCAN puts the filled d bands of Cu too high, so any transitions from them begin too low, in a true metal by some tenths of an eV.", "The lowest plasmon is taken as the first energy at which ε₁ rises through zero with an ε₂ under 2, or under 5 if that zero is sharp."], "structure": {"cell": {"a": 2.743, "c": 33.706}, "sites": [["Pt", "6c", 0, 0, 0.2014], ["Pt", "6c", 0, 0, 0.3953], ["Cu", "3a", 0, 0, 0]], "relaxed_in": "r²SCAN", "starting_structure": "a calculated one from the Alexandria database"}, "values": {"unscreened_plasma_energy_of_free_electrons_eV": 7.44, "least_unscreened_plasma_energy_over_polarisations_eV": 5.88, "polarisation_of_plasmon_and_onset": "across c", "lowest_plasmon_eV": null, "interband_onset_eV": null, "reflectance_percent": {"450 nm": 68, "550 nm": 74, "633 nm": 75, "650 nm": 75}, "permittivity_at_633_nm": {"ε1": -20, "ε2": 21}, "interband_ε2": {"0.5 eV": 111, "0.75 eV": 62, "1 eV": 46, "1.25 eV": 34, "1.5 eV": 26, "2 eV": 20, "3 eV": 10, "5 eV": 4.5}, "plasmonic_quality_−ε1/ε2_at_633_nm": 0.94, "colour_CIELAB": {"L*": 89, "a*": 0, "b*": 4, "C*": 4}, "sunlight_absorbed_by_an_opaque_piece_percent": 22, "daylight_through_a_10_nm_film_percent": 20, "width_of_hyperbolic_range_eV": 0.0, "absorption_of_a_small_sphere_in_water_um2_per_um3": {"400 to 700 nm": 13, "700 to 1350 nm": 2.3}, "mean_interband_ε2_from_800_to_2500_nm": 50}, "ground_state": {"method": "r²SCAN", "program": "dft", "energy_above_hull_meV_per_atom": 50, "magnetic_order": "none"}, "notes_on_the_results": {"notes": ["The free electrons' plasma energy is 7.44 eV (8.1 across c and 5.9 along c). The plasmon is given for light polarised across c, where the crystal conducts best. That polarisation's ε₁ first rises through zero at 6.08 eV, but with an ε₂ of 3.7 that is too damped to count as a plasmon. With such a loss a zero counts only if its width is under a fifth of its energy, and this one's width is 4.94 eV. That polarisation has no plasmon up to 24 eV.", "For light polarised across c, the ε₂ of the transitions between bands is already over 1 at 0.3 eV, the lowest energy that is looked at, so no onset is given.", "At 633 nm, depending on the polarisation, it reflects 78% across c and 69% along c, a contrast of 10 points by the unrounded values.", "The absorption of a small sphere of it in water has no strong, clear peak between 0.5 and 5 eV, but rises to 109 μm² per μm³ by 5 eV. The sphere's plasmon needs ε₁ near −3.5 and a small ε₂."]}, "run_times": {"this_property": ["r²SCAN single point with independent-particle optics (5 atoms, 1,024 k-points, 94 bands, k·p interpolation between the k-points): 99 s on 4 vCPUs (Intel Xeon)."]}}